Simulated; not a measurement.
{"formula": "Hf3NbO", "space_group": "Pm-3m", "property": "vacancy", "of": {"defect": "O vacancy", "charge": 0}, "method": {"name": "r²SCAN supercell, relaxed in a fixed cell", "program": "dft", "known_error": "In 25 pure metals the vacancy's energy was 0.3 eV from the measured one on average and up to 1.1 eV off, and O's in twelve oxides 0.8 eV and up to 1.9; no alloy or metallic compound was checked, and of magnetic compounds only two oxides, whose O vacancies were 0.3 and 0.9 eV too high."}, "notes": ["It is in a supercell of 50 atoms that repeats every 9.9 Å.", "In the compound the chemical potential of O is at most its element's, and wherever it is lower, the vacancy costs less by as much.", "The values leave out spin–orbit coupling."], "structure": {"cell": {"a": 4.442}, "sites": [["Hf", "3c", 0, 0.5, 0.5], ["Nb", "1a", 0, 0, 0], ["O", "1b", 0.5, 0.5, 0.5]], "relaxed_in": "r²SCAN", "starting_structure": "a calculated one from the Alexandria database"}, "values": {"formation_energy_with_its_atom_put_in_its_element_eV": 6.07, "the_same_with_no_atom_moved_eV": 6.1, "element_as": "O₂ molecules", "change_of_net_moment_muB": 0.0}, "ground_state": {"method": "r²SCAN", "program": "dft", "energy_above_hull_meV_per_atom": 87, "magnetic_order": "none"}, "notes_on_the_results": {"notes": ["Relaxing moves the nearest atoms: 6 Hf by 0.02 Å inwards.", "A learned potential (PET-OMat) gave DFT its first guess, and found no other low minimum by pushing the atoms around this vacancy."]}, "run_times": {"this_property": ["The learned potential PET-OMat, relaxations of a supercell with a vacancy (49 atoms, 1 defect position): 73 s on 16 vCPUs (AMD EPYC).", "r²SCAN relaxation in a fixed cell, 2 runs (3×3×3 k-mesh): 97 s (49 atoms, 5 steps) and 4.2 min (50 atoms, 4 steps) on 16 vCPUs (Intel Xeon).", "r²SCAN single point, 4 runs (49 atoms): from 94 s (3×3×3 k-mesh) to 8.2 min (180 k-points) on 16 vCPUs (Intel Xeon), summing to 14 min.", "r²SCAN single point, 2 runs (5 atoms): 18 s (270 k-points) and 42 s (1,800 k-points) on 4 vCPUs (Intel Xeon 6975P-C).", "Together these used 5.6 vCPU-hours.", "Its runs, timed or not, include those on the perfect crystal, but not any shared ones behind its element's energy."]}}